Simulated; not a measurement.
{"formula": "MgSe", "space_group": "P6_3mc", "property": "orbital make-up of the electronic states", "method": {"name": "r²SCAN+rVV10, with Löwdin's projections of the states", "program": "our DFT code", "known_error": "In our tests on 61 crystals, our DFT code and VASP agreed within 0.05 eV on a centre and 1 point on a share nine times in ten, but another choice of orbitals often changes a share by 10 to 60% of itself, and typically moves a centre by 0.1 eV, or by 0.3 for an early metal's d and 0.7 for a metal's p."}, "notes": ["Our DFT code projects the states on free atoms' orbitals, made orthogonal by Löwdin's method, and our own script averages over energy, so counts and shares are approximate.", "A shell's centre is the mean energy of the middle 80% of its filled states, over all its element's atoms, and its marks are the means around their 10% and 90% points. Its count includes its share of the bonds, so a formally empty shell has one too.", "Energies are from the valence-band top, and states are counted down to −17 eV. A shell may have gaps between its marks, so its centre is a mean and needn't be a level. Weight in a distant band can pull a mark far out, and the centre too.", "The shares of the highest filled and the lowest empty state are means over any states that are degenerate with them. Those within 0.3 eV can differ, since a flatter band nearby can outweigh that state.", "These states are calculated without spin–orbit coupling, which would split Se 4p.", "The remaining notes are on the crystal's structure and ground state.", "A real form can lie above another if it is made at high pressure or temperature. DFT can also misrank two forms, as r²SCAN puts rutile above anatase, and hcp Co above bcc.", "The gap in r²SCAN+rVV10 is typically 20 to 30% too narrow, by our tests."], "caution": "Some of these results are doubtful; see the notes after them.", "structure": {"cell": {"a": 4.208, "c": 6.791}, "sites": [["Mg", "2b", "1/3", "2/3", 0], ["Se", "2b", "1/3", "2/3", 0.3787]], "relaxed_in": "r²SCAN+rVV10", "starting_structure": "a calculated one from the Materials Project"}, "values": {"filled_shells": {"Se 4p": {"electrons_per_atom": 5.4, "centre_eV": -1.4, "lower_mark_eV": -2.8, "upper_mark_eV": -0.4}}, "shares_within_0.3_eV_of_the_valence_band_top_percent": {"Se 4p": 98, "the rest": 2}, "shares_within_0.3_eV_of_the_conduction_band_bottom_percent": {"Se 4p": 4, "the rest": 96}, "shares_of_the_highest_filled_state_percent": {"Se 4p": 98, "the rest": 2}, "shares_of_the_lowest_empty_state_percent": {"the rest": 100}}, "ground_state": {"method": "r²SCAN+rVV10", "program": "our DFT code", "energy_above_hull_meV_per_atom": 19, "magnetic_order": "none"}, "notes_on_the_results": {"notes": ["The rest of the states lies in shells that aren't named, such as most elements' outer s, or in no orbital, as between the atoms. At the conduction-band bottom it is so large that the named shells are a poor description. Most metals' empty p shells aren't projected on, so their neighbours' counts and shares take in part of that weight.", "The remaining notes are on the crystal's structure and ground state.", "The crystal lies 19 meV per atom above another structure of this formula, a measured one (COD 9008673) in space group Fm-3m."]}, "run_times": {"this_property": ["Our DFT code, r²SCAN+rVV10 single point with density of states (4 atoms, 196 k-points, 1,800-point k-mesh for the density of states): 12 s on 4 vCPUs (AMD EPYC)."]}}